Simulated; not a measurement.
{"formula": "Sr4BiI5", "space_group": "C2/m", "property": "orbital make-up of the electronic states", "method": {"name": "r²SCAN+rVV10, with Löwdin's projections of the states", "program": "our DFT code", "known_error": "In our tests on 61 crystals, our DFT code and VASP agreed within 0.05 eV on a centre and 1 point on a share nine times in ten, but another choice of orbitals often changes a share by 10 to 60% of itself, and typically moves a centre by 0.1 eV, or by 0.3 for an early metal's d and 0.7 for a metal's p."}, "notes": ["Our DFT code projects the states on free atoms' orbitals, made orthogonal by Löwdin's method, and our own script averages over energy, so counts and shares are approximate.", "A shell's centre is the mean energy of the middle 80% of its filled states, over all its element's atoms, and its marks are the means around their 10% and 90% points. Its count includes its share of the bonds, so a formally empty shell has one too.", "Energies are from the valence-band top, and states are counted down to −17 eV. A shell may have gaps between its marks, so its centre is a mean and needn't be a level. Weight in a distant band can pull a mark far out, and the centre too.", "The shares of the highest filled and the lowest empty state are means over any states that are degenerate with them. Those within 0.3 eV can differ, since a flatter band nearby can outweigh that state.", "The rest of the states lies in shells that aren't named, such as most elements' outer s, or in no orbital, as between the atoms. Most metals' empty p shells aren't projected on, so their neighbours' counts and shares take in part of that weight.", "The empty d shell of Sr is projected on for the shares, and not for the counts.", "The d shell of Sr is wide enough to take in part of the neighbours' states, so its weight in the filled states can be too high.", "These states are calculated without spin–orbit coupling, which would split Bi 6p and I 5p.", "The remaining notes are on the crystal's structure and ground state.", "Without spin–orbit coupling, the gap in r²SCAN+rVV10 of a compound of Pb, Bi or Po can be far wider than the real one, as it is in PbTe and Bi₂Te₃.", "With spin–orbit coupling a gap in r²SCAN+rVV10 is usually too narrow, so it needn't be nearer the real one than the gap without."], "structure": {"cell": {"a": 20.584, "b": 4.78, "c": 9.294, "beta": 106.03}, "sites": [["Sr", "4i", 0.1651, 0, 0.1063], ["Sr", "4i", 0.4955, 0, 0.7559], ["Bi", "2a", 0, 0, 0], ["I", "2c", 0, 0, 0.5], ["I", "4i", 0.3322, 0, 0.1509], ["I", "4i", 0.3278, 0, 0.6485]], "relaxed_in": "r²SCAN+rVV10", "starting_structure": "a calculated one from the Open Quantum Materials Database"}, "values": {"filled_shells": {"Bi 6s": {"electrons_per_atom": 1.8, "centre_eV": -9.45, "lower_mark_eV": -9.5, "upper_mark_eV": -9.4}, "Bi 6p": {"electrons_per_atom": 5.1, "centre_eV": -0.79, "lower_mark_eV": -1.5, "upper_mark_eV": -0.4}, "I 5p": {"electrons_per_atom": 5.7, "centre_eV": -3.34, "lower_mark_eV": -4.1, "upper_mark_eV": -2.7}}, "shares_within_0.3_eV_of_the_valence_band_top_percent": {"Bi 6p": 66, "Sr 4d": 29, "I 5p": 2, "the rest": 2}, "shares_within_0.3_eV_of_the_conduction_band_bottom_percent": {"Sr 4d": 89, "I 5p": 3, "Bi 6p": 1, "the rest": 7}, "shares_of_the_highest_filled_state_percent": {"Bi 6p": 70, "Sr 4d": 25, "I 5p": 4, "the rest": 1}, "shares_of_the_lowest_empty_state_percent": {"Sr 4d": 92, "I 5p": 1, "the rest": 7}}, "ground_state": {"method": "r²SCAN+rVV10", "program": "our DFT code", "energy_above_hull_meV_per_atom": 7, "magnetic_order": "none"}, "run_times": {"this_property": ["Our DFT code, r²SCAN+rVV10 single point with density of states, 2 runs (10 atoms, 108 k-points, 1,008-point k-mesh for the density of states): 84 to 85 s each on 16 vCPUs (Intel Xeon).", "Of these, the runs added for the analysis of the shells (methods run: r²SCAN+rVV10) used 23 vCPU-minutes.", "Of these, the runs added for the analysis of the band edges (methods run: r²SCAN+rVV10) used 22 vCPU-minutes.", "A calculation may also rest on runs that weren't added for it."]}}